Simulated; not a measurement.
{"formula": "Ag2AuBi", "space_group": "P4/mmm", "property": "optical response and colour of a metal", "method": {"name": "r²SCAN", "program": "dft", "known_error": "In our tests on 21 metals, its reflectance near 633 nm missed the measured one by 4 percentage points in the median, but by 19 to 28 in copper, TiN and AuAl₂, and in an earlier test by 38 in VN."}, "notes": ["The spectrum is that of independent particles, without local fields or spin–orbit coupling. The free electrons' damping isn't calculated, but taken as 0.1 eV. The transitions between bands are smeared by 0.1 eV, and their lifetimes, which would smooth peaks and dips, are left out.", "A reflectance is a flat surface's at normal incidence, and the colour is that of its mirror reflection in daylight. They and ε are means over polarisations. The film is free-standing and has that mean ε, and the sunlight is AM1.5G. The sphere is far smaller than the wavelength, and a value for a range is a mean over photon energy.", "r²SCAN puts the filled d bands of Ag and Au too high, so any transitions from them begin too low, in a true metal by some tenths of an eV.", "The lowest plasmon is taken as the first energy at which ε₁ rises through zero with an ε₂ under 2, or under 5 if that zero is sharp. The strongest peak of energy loss can lie far higher. Over 8 eV ε₁ often grazes zero, so the plasmon can be many eV wide, and another zero could have counted. Its energy hasn't been tested against measurement."], "values": {"unscreened_plasma_energy_of_free_electrons_eV": 7.62, "least_unscreened_plasma_energy_over_polarisations_eV": 7.07, "polarisation_of_plasmon_and_onset": "across c", "lowest_plasmon_eV": 10.28, "interband_onset_eV": null, "reflectance_percent": {"450 nm": 60, "550 nm": 66, "633 nm": 70, "650 nm": 71}, "permittivity_at_633_nm": {"ε1": -12, "ε2": 14}, "interband_ε2": {"0.5 eV": 18, "0.75 eV": 17, "1 eV": 24, "1.25 eV": 27, "1.5 eV": 22, "2 eV": 14, "3 eV": 9.0, "5 eV": 5.8}, "plasmonic_quality_−ε1/ε2_at_633_nm": 0.85, "colour_CIELAB": {"L*": 85, "a*": 0, "b*": 6, "C*": 6}, "sunlight_absorbed_by_an_opaque_piece_percent": 27, "daylight_through_a_10_nm_film_percent": 28, "width_of_hyperbolic_range_eV": 0.0, "absorption_of_a_small_sphere_in_water_um2_per_um3": {"400 to 700 nm": 20, "700 to 1350 nm": 3.4}, "mean_interband_ε2_from_800_to_2500_nm": 22}, "structure": {"cell": {"a": 4.315, "c": 4.387}, "sites": [["Ag", "2e", 0, 0.5, 0.5], ["Au", "1a", 0, 0, 0], ["Bi", "1c", 0.5, 0.5, 0]], "relaxed_in": "r²SCAN", "starting_structure": "a calculated one from the Alexandria database"}, "ground_state": {"method": "r²SCAN", "program": "dft", "energy_above_hull_meV_per_atom": 125, "magnetic_order": "none"}, "notes_on_the_results": {"notes": ["The free electrons' plasma energy is 7.62 eV (7.9 across c and 7.1 along c). The plasmon is given for light polarised across c, where the crystal conducts best. That polarisation's ε₁ first rises through zero at 8.47 eV, but with an ε₂ of 2.4 that is too damped to count as a plasmon. With such a loss a zero counts only if its width is under a fifth of its energy, and this one's width is 3.99 eV. The lowest zero that is sharp, or has little loss, is the plasmon at 10.28 eV.", "Up to 8 eV, the mean ε₂ of the transitions between bands has a local peak of 28 at 1.2 eV. For light polarised across c, the ε₂ of the transitions between bands is already over 1 at 0.3 eV, the lowest energy that is looked at, so no onset is given. A clear window, in which it stays under 1 just above the plasmon, is looked for only where the plasmon lies under 5 eV.", "At 633 nm, by axis, ε is −9.9 + 17i across c and −17 + 9.7i along c. Depending on the polarisation, it reflects 65% across c and 80% along c, a contrast of 16 points by the unrounded values.", "The absorption of a small sphere of it in water has no strong, clear peak between 0.5 and 5 eV, but rises to 91 μm² per μm³ by 5 eV. The sphere's plasmon needs ε₁ near −3.5 and a small ε₂.", "From 3.18 eV to 3.38 eV, ε₁ is negative for one polarisation and positive for another. But to count as hyperbolic it has to be larger in size than ε₂ in both, and no such range is 0.05 eV wide. Within that stretch it comes nearest at 3.27 eV, where ε is −8.2 + 9.1i across c and 0.08 + 7.9i along c."]}, "run_times": {"this_property": ["r²SCAN single point with independent-particle optics (4 atoms, 686 k-points, 63 bands, k·p interpolation between the k-points): 48 s on 4 vCPUs (Intel Xeon)."]}}